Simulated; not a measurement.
{"formula": "Zr2Zn3Al3", "space_group": "Pmmm", "property": "plasma frequency and Fermi velocity", "method": {"name": "r²SCAN", "program": "The DFT code and BoltzTraP2 26.3.1", "known_error": "In our tests on 28 metals, its plasma frequencies missed the measured ones by 13% in the median and were mostly too high, most of all in the magnets Fe and FeSn, at 1.7 and 2.6 times the measured."}, "notes": ["BoltzTraP2 interpolated the bands from 1728 irreducible k-points. The sums over the Fermi surface are at 300 K, without spin–orbit coupling. The plasma frequency is Drude's, unscreened. All electrons are taken to have one mean free path λ, which isn't calculated. Correlations that make electrons heavier are left out."], "structure": {"cell": {"a": 4.031, "b": 4.055, "c": 8.127}, "sites": [["Zr", "2q", 0, 0, 0.2515], ["Zn", "1b", 0.5, 0, 0], ["Zn", "1e", 0, 0.5, 0], ["Zn", "1g", 0, 0.5, 0.5], ["Al", "1d", 0.5, 0, 0.5], ["Al", "2t", 0.5, 0.5, 0.2436]], "relaxed_in": "r²SCAN", "starting_structure": "a calculated one, made by putting other elements into a structure from the Materials Project or the Crystallography Open Database and relaxing it with the learned potential PET-OMat"}, "values": {"plasma_frequency_eV": 5.04, "rms_fermi_velocity_1e5_m_per_s": 7.66, "resistivity_times_mean_free_path_1e-16_ohm_m2": 15.9, "lowest_plasma_frequency_eV": 4.74, "highest_plasma_frequency_eV": 5.18, "resistivity_times_mean_free_path_along_best_axis_1e-16_ohm_m2": 14.8, "resistivity_times_mean_free_path_along_worst_axis_1e-16_ohm_m2": 18.3}, "ground_state": {"method": "r²SCAN", "program": "dft", "energy_above_hull_meV_per_atom": 0, "magnetic_order": "none"}, "notes_on_the_results": {"notes": ["The plasma frequency is 5.18 eV along a, 5.17 along b and 4.74 along c, with a root mean square of 5.04. On their own k-mesh, these sums have 0.27 states per eV and atom at the Fermi level.", "The resistivity times λ is 14.8 × 10⁻¹⁶ Ω m² along a, 15.0 along b and 18.3 along c, with a harmonic mean of 15.9."]}, "run_times": {"this_property": ["r²SCAN single point with band energies (8 atoms, 320 k-points, bands at 107 k-points): 15 s on 4 vCPUs (AMD EPYC).", "r²SCAN single point with band energies, 6 runs (8 atoms, 320 k-points): from 7 s (bands at 272 k-points) to 19 s (bands at 1,728 k-points) on 16 vCPUs (AMD EPYC), summing to 64 s.", "BoltzTraP2, band interpolation and Boltzmann transport, 4 runs (8 atoms, 5 bands): from 11 s (272 irreducible k-points) to 24 s (1,728 irreducible k-points) on 4 vCPUs (AMD EPYC), summing to 65 s.", "Together these used 22 vCPU-minutes."]}}